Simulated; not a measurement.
{"formula": "Fe4Co", "space_group": "I4/mmm", "property": "magnetic ground state among collinear orders", "method": {"name": "r²SCAN", "program": "dft", "known_error": "On metals of V to Ni other than oxides and halides in our tests, it told rightly whether a magnet has a net moment or is an antiferromagnet in 82 of 96, made strong magnets' net moments 14% too large on average, and gave moments to 13 of 22 that have no magnetic order. Its competing phases and elements may have used one too. Put on one zero, their energies agreed within 0.13 meV per atom in nine of ten, but about one magnetic run in fifty ended in another state."}, "notes": ["The moments are spins alone, and a site's is that within a sphere whose radius is about 0.4 of its atom's shortest bond.", "A label such as Fe1 counts that element's sites, in the structure's order.", "Moments that are too large can reverse the polarisation's sign, as they do in iron.", "In our tests r²SCAN made most magnetic metals' net moments too large, a few by over half. A weak moment can be several times too large, and even a large one may not be real."], "caution": "Some of these results are doubtful; see the notes after them.", "structure": {"cell": {"a": 2.835, "c": 14.357}, "sites": [["Fe", "4e", 0, 0, 0.2003], ["Fe", "4e", 0, 0, 0.4022], ["Co", "2a", 0, 0, 0]], "relaxed_in": "r²SCAN", "starting_structure": "a calculated one from the Alexandria database"}, "values": {"magnetic_order": "ferromagnetic", "kind_of_order_is_decided_in_this_method": true, "net_moment_μB_per_formula_unit": 12.42, "magnetisation_T": 2.51, "site_moments_μB": {"Fe1": 2.73, "Fe2": 2.9, "Co": 1.89}, "spin_polarisation_at_fermi_level_percent": -39, "list_of_orders": [{"order": "parallel spins", "energy_meV_per_magnetic_atom": 0}, {"order": "spins opposed in none of the Co–Fe2 pairs at 2.45 Å, all of the Fe1–Fe1 pairs at 2.46 Å and none of the Fe1–Fe2 pairs at 2.49 Å", "energy_meV_per_magnetic_atom": 156}, {"order": "spins opposed in 1/4 of the Co–Fe2 pairs at 2.45 Å, 1/4 of the Fe1–Fe1 pairs at 2.46 Å and 1/4 of the Fe1–Fe2 pairs at 2.49 Å", "energy_meV_per_magnetic_atom": 227}]}, "ground_state": {"method": "r²SCAN", "program": "dft", "energy_above_hull_meV_per_atom": 0}, "notes_on_the_results": {"notes": ["By their coarse meshes of k-points, the list's energies can be several meV off.", "The polarisation is averaged over about 0.1 eV, and is negative since it favours the minority spin.", "This is the lowest state found from 21 collinear starts. The list's distances and energies, per Fe or Co atom, are from rougher runs with fewer k-points, on the structure relaxed from parallel spins. With the two compared states relaxed and with the full k-points, the best other state lies 151 meV per Fe or Co atom higher. The list leaves out further states, from +292 up."]}}